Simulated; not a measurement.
{"formula": "BaCoAtO6", "space_group": "P312", "property": "Bader charges", "method": {"name": "r²SCAN+U (U = 2.3 eV on Co), with Bader's analysis of the density", "program": "our DFT code", "known_error": "In our tests on over 100 crystals, our DFT code's and VASP's mean charges of an element differed by 0.01 e in the median, and by about 0.3 e at most, in perchlorates, where our DFT code's match a calculation with all the electrons."}, "notes": ["A Bader charge is not an oxidation state: in a salt it's usually smaller, and in an alloy it also counts how the atoms share the space.", "Our own script averages the atoms' charges, and gives any maximum of the density on a bond between two like atoms of a non-metal or metalloid to those atoms.", "The values leave out spin–orbit coupling.", "The remaining notes are on the crystal's structure and ground state.", "Nearly all the compounds of At from which the hull is built are copies of like elements' compounds, so a missing competing phase is likelier than usual.", "Spin–orbit coupling, left out unless a result names it, is strong in At. In our r²SCAN tests it raised four astatides' formation energies by 0.2 eV per At atom, lowered KAtF₄'s by as much, and narrowed the astatides' gaps by up to 0.9 eV.", "In a compound of low-spin Fe, Co or Ni without moments, the gap in r²SCAN+U can be too wide as well as too narrow."], "values": {"mean_charges_e": {"Ba": 1.71, "Co": 1.55, "At": 3.23, "O": -1.08}, "mean_basin_volumes_Å3": {"Ba": 26.0, "Co": 7.2, "At": 11.8, "O": 15.1}}, "structure": {"cell": {"a": 5.171, "c": 5.881}, "sites": [["Ba", "1a", 0, 0, 0], ["Co", "1d", "1/3", "2/3", 0.5], ["At", "1f", "2/3", "1/3", 0.5], ["O", "6l", 0.3707, -0.0149, 0.688]], "relaxed_in": "r²SCAN+U (U = 2.3 eV on Co)", "starting_structure": "a guess, made by putting other elements into another crystal's structure, with its cell estimated from like compounds, by learned potentials and a fit to DFT's volumes"}, "ground_state": {"method": "r²SCAN+U", "program": "our DFT code", "energy_above_hull_meV_per_atom": 35, "magnetic_order": "none"}, "run_times": {"this_property": ["Our DFT code, r²SCAN+U single point with Bader charges (9 atoms, 7×7×7 k-mesh): 56 s on 4 vCPUs (Intel Xeon)."]}}